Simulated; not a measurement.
{"formula": "MoSeS", "space_group": "P6_3mc", "property": "point defect", "of": {"defect": "S on Mo's site"}, "method": {"name": "r²SCAN+rVV10 supercell at one k-point, searched from several starting structures in PBEsol, corrected for its size, and set against HSE06's band edges", "program": "VASP 6.6.1, with our DFT code for the band edges and the permittivity, and pydefect 0.10.1 for the correction", "known_error": "This sort of defect wasn't checked systematically, but donors' levels deeper than 0.1 eV were 0.4 eV from measured ones on average, and anion vacancies' 0.6 eV; formation energies were 0.5 eV off for Schottky and Frenkel pairs, nearly all in halides, and a like calculation of neutral oxygen vacancies was 0.8 eV off."}, "notes": ["Charges from +2 to −2 were calculated, in a supercell of 54 atoms whose images lie 9.7 Å apart. There, at one mean-value k-point, away from Γ, VASP relaxed 19 defect structures with PBEsol, and then, with r²SCAN+rVV10, the best at each charge that the defect held. A relaxation stops, often at its first step in the second functional, once it is predicted to gain under 4 meV more in the first or 8 meV in the second, and that gain is counted. One that runs out of steps may have up to 50 meV left. The size correction (after Kumagai and Oba) uses a static permittivity of 6.4 to 15.8 by axis."], "caution": "Some of these results are doubtful; see the notes after them.", "values": {"host_band_gap_eV": 1.36, "stable_charges": [0, -1, -2], "further_charges_may_be_stable": true, "transition_levels": [{"charges": "0/-1", "above_valence_band_eV": 0.75, "below_conduction_band_eV": 0.61}, {"charges": "-1/-2", "above_valence_band_eV": 1.3, "below_conduction_band_eV": 0.06}], "formation_energy_with_fermi_level_at_valence_band_top_eV": {"+1": 4.04, "0": 3.85, "-1": 4.6, "-2": 5.9}, "formation_energy_with_fermi_level_in_mid_gap_eV": 3.85, "growth_for_these_energies": {"favours_the_defect": "most", "chemical_potentials_from_elements_at_0_K_eV": {"S": -0.35, "Mo": -2.27}, "in_equilibrium_with": ["the phases into which the crystal would decompose, in its place", "elemental Se", "solid MoS₂ from the Materials Project"]}, "opposite_growth": {"chemical_potentials_from_elements_at_0_K_eV": {"S": -1.49, "Mo": 0.0}, "in_equilibrium_with": ["the phases into which the crystal would decompose, in its place", "elemental Mo", "solid Mo₃Se₄S₂ from our own calculations"], "adds_to_formation_energy_eV": 3.4}, "unpaired_electrons": {"0": 0, "-1": 1, "-2": 0}, "capture_of_a_carrier": {"charge_before": -1, "captures": "hole", "zero_phonon_line_eV": 0.75, "relaxation_energy_eV": 0.04, "mean_phonon_energy_meV": null, "huang_rhys_factor": null, "classical_barrier_to_nonradiative_capture_eV": null, "emission_peak_if_radiative_eV": 0.71, "emission_width_at_300_K_eV": 0.11}}, "structure": {"cell": {"a": 3.238, "c": 12.733}, "sites": [["Mo", "2b", "1/3", "2/3", 0], ["Se", "2b", "1/3", "2/3", 0.367], ["S", "2b", "1/3", "2/3", 0.6195]], "relaxed_in": "r²SCAN+rVV10", "starting_structure": "a calculated one from the Open Quantum Materials Database"}, "ground_state": {"method": "r²SCAN+rVV10", "program": "our DFT code", "energy_above_hull_meV_per_atom": 6, "magnetic_order": "none"}, "notes_on_the_results": {"notes": ["Aligned by the mean electrostatic potential, HSE06's valence-band top lies 0.24 eV below r²SCAN+rVV10's, and its conduction-band bottom 0.19 eV above r²SCAN+rVV10's, whose gap is 0.93 eV with the supercell's settings. Unless it is said below, a deep level stays put while those edges move, so its depth changes by that edge's shift.", "No positive state was found to be stable in the gap (though the crossing (+1/0) lies only 0.19 eV inside the valence band).", "At a charge of 0, it has 2 S at 2.30 Å, 2 Se at 2.43 Å and 2 Mo at 2.60 Å, where Mo had 3 S at 2.41 Å and 3 Se at 2.52 Å (of which 1 Se is now 3.46 Å away and 1 S is now 2.88 Å away), and lies 0.8 Å off the site. At a charge of −1, with one unpaired electron and 70% of the atoms' spin on two Mo, it has 2 S at 2.31 Å, 2 Se at 2.44 Å and 2 Mo at 2.61 Å, where Mo had 3 S at 2.41 Å and 3 Se at 2.52 Å (of which 1 Se is now 3.29 Å away and 1 S is now 3.07 Å away), and lies 0.8 Å off the site. At a charge of −2, it has 2 S at 2.31 Å, 2 Se at 2.45 Å and 2 Mo at 2.62 Å, where Mo had 3 S at 2.41 Å and 3 Se at 2.52 Å (of which 1 Se is now 3.27 Å away and 1 S is now 3.10 Å away), and lies 0.8 Å off the site.", "These energies put the crystal 6 meV per atom above its competing phases of other formulas, which is within the functional's error, so it is taken as level with them, which narrows the chemical potentials' range or fixes them.", "At a charge of −1 the defect can capture a hole from the valence-band top, which frees 0.75 eV. The atoms then move, by 2.6 amu^½ Å in mass-weighted distance, and give 0.04 eV to phonons, so the emission peaks at 0.71 eV. They relax too little within the cell for the phonons' energy to be told from noise, but by a classical estimate the band is 0.11 eV wide at half its height at 300 K. As it came, that energy is 28 meV, for a Huang–Rhys factor of 1.5, which is only for information. The two states' parabolas cross 2.9 eV up, which is the classical barrier to capture without light. Any error in HSE06's gap passes into these energies. With so little relaxation the barrier can't be told from noise either. In our tests in GaN, this method's emission peaks were 0.15 to 0.9 eV too low.", "That near the conduction-band bottom, and at so high a charge, (−1/−2) may not lie in the gap at all, given the error of the correction for the cell's size.", "The charge +1 would be stable if its energy weren't taken to move with the valence-band top from r²SCAN to HSE06. In our runs HSE06 gave about two thirds of such defects a positive charge, so any level near that band may be wrong, and +1 may be stable.", "With the Fermi level at the valence-band top, the formation energy is 5.66 eV at a charge of +2. By these runs that charge is never stable, and in a larger cell the defect may not keep it.", "At a charge of +1, where it isn't stable, the last carriers may be the band's own, which only so small a cell holds near the defect. The level (−1/−2) lies inside r²SCAN's own conduction band, and would leave the gap if it moved with that edge to HSE06's. Only the nearest neighbours are listed, so longer bonds may be left out.", "The remaining notes are on the crystal's structure and ground state.", "At its size, the gap in r²SCAN+rVV10 is typically 20 to 40% too narrow, by our tests, and can be under half the real one."]}, "run_times": {"this_property": ["Our DFT code, r²SCAN single point, 2 runs (6 atoms): 5 s (98 k-points) and 7 s (432 k-points) on 4 vCPUs (AMD EPYC).", "Our DFT code, r²SCAN single point with band energies, 4 runs (6 atoms): from 6 s (243 k-points, bands at 4 k-points) to 13 s (300 k-points, bands at 124 k-points) on 4 vCPUs (AMD EPYC), summing to 35 s.", "Our DFT code, HSE06 single point with band energies (6 atoms, 243 k-points, bands at 1 k-point): 30 s on 16 vCPUs (AMD EPYC).", "Our DFT code, HSE06 single point (6 atoms, 243 k-points): 23 s on 16 vCPUs (AMD EPYC).", "Our DFT code, r²SCAN DFPT Γ-point phonons, permittivity and Born charges with their ground state (6 atoms, 243 k-points, further k-points of its own for the field's response): 23 s on 16 vCPUs (AMD EPYC).", "pydefect, finite-size charge corrections, 18 runs: 2 to 3 s each on 4 vCPUs, summing to 49 s.", "Its runs, timed or not, include those on the perfect crystal, and any on an element, but not those behind its hull of competing phases."]}}